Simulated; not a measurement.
{"material": "amorphous Ti₀.₆Zr₀.₄O₂ on 3C-SiC", "family": "amorphous insulators on silicon, germanium and other cubic channels", "design": {"channel": "3C-SiC", "host": "Ti", "guest": "Zr", "share": 0.4, "nitrogen": 0}, "what": "one cell of amorphous Ti₀.₆Zr₀.₄O₂", "formula": "Ti21Zr14O70", "method": "Quenched from the melt with the learned potential PET-MAD, which also gave the vibrations, and relaxed with its cell in r²SCAN (our DFT code). The gap with vibrations is from one snapshot, so its difference from the gap at rest is noisy. A gap is at Γ. It passes over one filled level for every 20 anions, and up to as many empty ones that are spread over fewer than ten atoms. The optical permittivity is from r²SCAN in VASP.", "check_against_measurements": {"summary": "This method failed its check, against internal photoemission from one group on 12 channels and photoemission from seven groups on silicon. Between channels, a change in the insulator's conduction edge over the channel's valence edge was 0.68 eV off (root mean square), where 0.5 was allowed and predicting no change gives 0.70. A change of insulator was 0.69 eV off for electrons, against 0.64, and 0.87 for holes, against 0.92. Without silica, both were about twice as far off as predicting no change. Against internal photoemission, the conduction edges of insulators other than silica lay 0.5 eV too low on silicon, on average, and 0.5 eV too high on germanium. Barriers for holes were 0.7 eV too high on average, and Al₂O₃'s and HfO₂'s on silicon 0.9 to 2.3 eV too high. Nine of the alloy channels weren't compared, SiGe among them. The channel's gap, which the barrier for electrons subtracts, is unchecked, as are the density, the permittivity and the bonds.", "properties": {}}, "caveats": ["By our own rule, a cell is partly crystallised if its cations' strongest Bragg peak is over half a perfect crystal's. Glassy ones have 0.15 to 0.4 of it, and some lie between.", "The hybrid's gaps of these glasses can miss those of real films by about 2 eV either way. Silica's is 9.9 eV against a measured 8.9 (Afanas'ev and Stesmans, 2000)."], "quench_ps": 14.7, "partly_crystallised": false, "density_g_cm3": 4.149, "optical_permittivity_zz": 4.487, "gap_ev": {"r2scan": 3.421, "hse06": 4.611, "dielectric_dependent_pbe0": 5.117, "dielectric_dependent_pbe0_with_vibrations": 5.062}, "cations": {"Ti": {"anions_around": 5.429, "median_bond_angstrom": 1.919}, "Zr": {"anions_around": 6.857, "median_bond_angstrom": 2.159}}, "largest_force_left_ev_angstrom": 0.026, "structure_from_learned_potential": {"lattice_angstrom": [[11.102, 0.0, 0.0], [0.0, 11.102, 0.0], [0.0, 0.0, 11.102]], "sites_fractional": [["O", 0.9376, 0.4927, 0.0037], ["O", 0.022, 0.6267, 0.1826], ["O", 0.7825, 0.6143, 0.168], ["O", 0.4228, 0.6408, 0.1678], ["O", 0.4248, 0.0162, 0.7283], ["O", 0.2188, 0.9698, 0.3727], ["Ti", 0.8775, 0.3289, 0.014], ["Ti", 0.3541, 0.4717, 0.1503], ["Zr", 0.0573, 0.1997, 0.1907], ["Ti", 0.5007, 0.7795, 0.0537], ["Ti", 0.1755, 0.8672, 0.0473], ["Ti", 0.7647, 0.6336, 0.5242], ["Ti", 0.8848, 0.8851, 0.0639], ["O", 0.0253, 0.4054, 0.2782], ["O", 0.2363, 0.5594, 0.2785], ["O", 0.4363, 0.1285, 0.9972], ["Ti", 0.9513, 0.1898, 0.5519], ["O", 0.8747, 0.2769, 0.422], ["O", 0.4072, 0.1615, 0.2519], ["Zr", 0.5347, 0.2926, 0.918], ["O", 0.2705, 0.9857, 0.9773], ["O", 0.5353, 0.0066, 0.1731], ["Zr", 0.5633, 0.607, 0.8134], ["Ti", 0.3446, 0.0827, 0.853], ["O", 0.881, 0.2076, 0.9095], ["O", 0.481, 0.4464, 0.2748], ["O", 0.2953, 0.4046, 0.6768], ["O", 0.7936, 0.9369, 0.8056], ["O", 0.5477, 0.43, 0.8128], ["O", 0.0594, 0.3071, 0.0433], ["Zr", 0.8104, 0.1184, 0.7764], ["Ti", 0.7671, 0.9571, 0.5019], ["O", 0.0289, 0.9267, 0.9997], ["Zr", 0.8381, 0.7615, 0.7783], ["O", 0.6343, 0.1259, 0.8592], ["O", 0.9832, 0.7551, 0.4132], ["O", 0.1892, 0.1113, 0.7927], ["O", 0.9824, 0.0396, 0.2114], ["Ti", 0.1113, 0.981, 0.7078], ["O", 0.6057, 0.7752, 0.1692], ["O", 0.178, 0.6302, 0.7171], ["O", 0.7694, 0.8005, 0.5514], ["O", 0.1452, 0.5272, 0.509], ["Zr", 0.061, 0.6934, 0.5735], ["O", 0.8927, 0.628, 0.6327], ["O", 0.211, 0.7731, 0.4999], ["O", 0.4188, 0.7941, 0.4008], ["Ti", 0.5696, 0.3131, 0.2174], ["O", 0.1171, 0.2049, 0.3629], ["O", 0.2977, 0.2685, 0.4685], ["Ti", 0.8544, 0.3828, 0.3116], ["O", 0.425, 0.7106, 0.9039], ["O", 0.5498, 0.9139, 0.9489], ["Zr", 0.1828, 0.3989, 0.3804], ["O", 0.8723, 0.2749, 0.1731], ["O", 0.6502, 0.7687, 0.7718], ["O", 0.6082, 0.6189, 0.0031], ["O", 0.6311, 0.5959, 0.6115], ["O", 0.8908, 0.8327, 0.2217], ["O", 0.1454, 0.8207, 0.2104], ["Ti", 0.9048, 0.6701, 0.2717], ["O", 0.8319, 0.2391, 0.6429], ["O", 0.764, 0.5904, 0.8285], ["O", 0.9728, 0.0692, 0.6889], ["O", 0.2528, 0.5154, 0.0287], ["O", 0.2174, 0.0941, 0.1785], ["Ti", 0.2817, 0.7258, 0.8116], ["Zr", 0.6046, 0.5973, 0.2298], ["Ti", 0.7776, 0.5704, 0.9894], ["Zr", 0.3354, 0.9069, 0.5408], ["O", 0.2386, 0.3538, 0.2058], ["O", 0.9211, 0.0203, 0.4632], ["Ti", 0.5425, 0.0674, 0.3364], ["Zr", 0.25, 0.2363, 0.6486], ["O", 0.2532, 0.8656, 0.7308], ["Ti", 0.2759, 0.1283, 0.3568], ["O", 0.6281, 0.6592, 0.3982], ["Ti", 0.2887, 0.5467, 0.6127], ["O", 0.7719, 0.0014, 0.0527], ["O", 0.6127, 0.2113, 0.3416], ["O", 0.3934, 0.5691, 0.4805], ["Ti", 0.5041, 0.6822, 0.5192], ["O", 0.7307, 0.4056, 0.9842], ["O", 0.1951, 0.0402, 0.5822], ["Ti", 0.6226, 0.0551, 0.0318], ["O", 0.3569, 0.8583, 0.1354], ["O", 0.4073, 0.6408, 0.6955], ["O", 0.0121, 0.8281, 0.6973], ["O", 0.4171, 0.0523, 0.4509], ["O", 0.6895, 0.0334, 0.6253], ["O", 0.3838, 0.2373, 0.8073], ["Zr", 0.0357, 0.9235, 0.3342], ["O", 0.4636, 0.3725, 0.0666], ["O", 0.8554, 0.7513, 0.9656], ["O", 0.0827, 0.2763, 0.6005], ["Zr", 0.2968, 0.7343, 0.2836], ["Zr", 0.0975, 0.4789, 0.1053], ["Ti", 0.3664, 0.041, 0.1203], ["O", 0.696, 0.4165, 0.2447], ["O", 0.6684, 0.9676, 0.3787], ["O", 0.1866, 0.7436, 0.9472], ["O", 0.8469, 0.5471, 0.3936], ["O", 0.6289, 0.2161, 0.0831], ["O", 0.4977, 0.8368, 0.6047], ["Zr", 0.5903, 0.9355, 0.7528]]}, "structure_after_r2scan": {"lattice_angstrom": [[11.132, -0.053, 0.082], [-0.053, 11.237, -0.014], [0.082, -0.014, 10.886]], "sites_fractional": [["O", 0.9435, 0.4826, 0.9981], ["O", 0.0267, 0.6228, 0.1777], ["O", 0.7898, 0.6099, 0.1576], ["O", 0.421, 0.6498, 0.1736], ["O", 0.4247, 0.0136, 0.7212], ["O", 0.211, 0.9775, 0.3741], ["Ti", 0.8892, 0.3163, 0.0058], ["Ti", 0.3554, 0.475, 0.1553], ["Zr", 0.0543, 0.1986, 0.1935], ["Ti", 0.4834, 0.8033, 0.0616], ["Ti", 0.1736, 0.87, 0.0531], ["Ti", 0.7642, 0.6382, 0.5163], ["Ti", 0.8825, 0.8844, 0.0563], ["O", 0.0257, 0.4028, 0.2762], ["O", 0.2356, 0.5571, 0.2835], ["O", 0.433, 0.1371, 0.9983], ["Ti", 0.9548, 0.1904, 0.5491], ["O", 0.8742, 0.2776, 0.4197], ["O", 0.4058, 0.1623, 0.2549], ["Zr", 0.5377, 0.295, 0.9161], ["O", 0.2748, 0.9828, 0.9775], ["O", 0.5298, 0.0048, 0.1727], ["Zr", 0.5642, 0.6032, 0.8226], ["Ti", 0.3495, 0.0813, 0.852], ["O", 0.8974, 0.1867, 0.9122], ["O", 0.4853, 0.4556, 0.2745], ["O", 0.2851, 0.4062, 0.6862], ["O", 0.7891, 0.9361, 0.799], ["O", 0.5457, 0.4294, 0.8068], ["O", 0.0673, 0.3028, 0.0419], ["Zr", 0.8098, 0.1148, 0.7768], ["Ti", 0.7633, 0.9586, 0.4999], ["O", 0.0311, 0.9257, 0.9952], ["Zr", 0.8327, 0.7616, 0.7724], ["O", 0.6366, 0.1307, 0.8605], ["O", 0.9756, 0.7542, 0.4135], ["O", 0.1942, 0.1126, 0.7974], ["O", 0.9828, 0.0386, 0.212], ["Ti", 0.1089, 0.9804, 0.7153], ["O", 0.6126, 0.7734, 0.1423], ["O", 0.176, 0.6371, 0.7208], ["O", 0.7648, 0.8049, 0.5563], ["O", 0.1457, 0.5295, 0.5142], ["Zr", 0.0606, 0.6927, 0.5723], ["O", 0.8907, 0.632, 0.6277], ["O", 0.2092, 0.7741, 0.4871], ["O", 0.4216, 0.8045, 0.3979], ["Ti", 0.5682, 0.3166, 0.2201], ["O", 0.113, 0.2069, 0.3685], ["O", 0.2964, 0.27, 0.4713], ["Ti", 0.8538, 0.3825, 0.3077], ["O", 0.4353, 0.7174, 0.9213], ["O", 0.5377, 0.9298, 0.9445], ["Zr", 0.1785, 0.3981, 0.3864], ["O", 0.8726, 0.2714, 0.1687], ["O", 0.645, 0.7673, 0.7832], ["O", 0.6149, 0.5755, 0.0092], ["O", 0.6303, 0.6035, 0.6054], ["O", 0.8916, 0.8304, 0.2157], ["O", 0.1414, 0.8188, 0.2172], ["Ti", 0.9062, 0.6685, 0.2638], ["O", 0.8361, 0.2366, 0.6451], ["O", 0.7632, 0.5886, 0.8238], ["O", 0.9766, 0.0682, 0.689], ["O", 0.2591, 0.5137, 0.0267], ["O", 0.2149, 0.1018, 0.1783], ["Ti", 0.2853, 0.7255, 0.8197], ["Zr", 0.6063, 0.599, 0.2091], ["Ti", 0.7821, 0.5484, 0.9816], ["Zr", 0.3362, 0.9077, 0.544], ["O", 0.2423, 0.3564, 0.2105], ["O", 0.9177, 0.0214, 0.4636], ["Ti", 0.5399, 0.0712, 0.3395], ["Zr", 0.2522, 0.2382, 0.6555], ["O", 0.2559, 0.8599, 0.7343], ["Ti", 0.2706, 0.1302, 0.3604], ["O", 0.635, 0.6687, 0.3849], ["Ti", 0.2873, 0.5483, 0.6238], ["O", 0.7678, 0.9993, 0.05], ["O", 0.609, 0.2147, 0.3467], ["O", 0.3917, 0.5847, 0.4873], ["Ti", 0.511, 0.692, 0.5051], ["O", 0.743, 0.3842, 0.9622], ["O", 0.1954, 0.0347, 0.5876], ["Ti", 0.6227, 0.0604, 0.0319], ["O", 0.3472, 0.8685, 0.1503], ["O", 0.4003, 0.6308, 0.7216], ["O", 0.0131, 0.8284, 0.6957], ["O", 0.4144, 0.0538, 0.4556], ["O", 0.6854, 0.0353, 0.623], ["O", 0.391, 0.2339, 0.7992], ["Zr", 0.0308, 0.9221, 0.3356], ["O", 0.4638, 0.3719, 0.0688], ["O", 0.859, 0.7539, 0.9579], ["O", 0.084, 0.2756, 0.6015], ["Zr", 0.2893, 0.7327, 0.2959], ["Zr", 0.1018, 0.4752, 0.1019], ["Ti", 0.3639, 0.0484, 0.1221], ["O", 0.6978, 0.4164, 0.237], ["O", 0.6635, 0.9689, 0.3758], ["O", 0.1925, 0.7416, 0.9612], ["O", 0.847, 0.5457, 0.3876], ["O", 0.6273, 0.2171, 0.0876], ["O", 0.4954, 0.8297, 0.6091], ["Zr", 0.5882, 0.931, 0.7521]]}, "run_times": ["r²SCAN and HSE06 on the channel's crystal in our DFT code (8 atoms): 9 s on 16 vCPUs (AMD EPYC).", "melt, quench and vibrations of the glass with PET-MAD, 6 runs (105 atoms): 2,243 to 2,755 s each on 4 vCPUs (AMD EPYC).", "r²SCAN relaxation of the glass in our DFT code, 6 runs (105 atoms): 144 to 437 s each on 16 vCPUs (AMD EPYC, Intel Xeon).", "levels of the glass in our DFT code, once with HSE06 and twice with dielectric-dependent PBE0, 6 runs (105 atoms): 324 to 544 s each on 16 vCPUs (AMD EPYC, Intel Xeon).", "melt and quench of the insulator on the channel with PET-MAD, 10 runs (231 atoms): 785 to 1,268 s each on 16 vCPUs (AMD EPYC, Intel Xeon).", "r²SCAN relaxation of the stack in our DFT code, 10 runs (231 atoms): 111 to 194 s each on 16 vCPUs (AMD EPYC, Intel Xeon)."]}